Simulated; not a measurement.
{"property": "how strain changes a hop's barrier", "host": "rutile SnO2", "formula": "SnO2", "defect": "an interstitial C", "symbol": "C_i", "method": "Plane-wave PAW DFT, in a supercell of 120 sites with one k-point away from Γ, Gaussian smearing of 0.01 eV and no symmetry, at 0 K and without vibrations, dispersion or spin–orbit coupling. The starts are the lowest form and the highest saddle of the lowest path for long-range travel that a search with elastic bands had found in r²SCAN, without strain and with an older build. r²SCAN relaxed the atoms to 0.005 eV/Å without strain, and to 0.01 at each strain of the series. The saddle, to twice those forces, came from a minimum-mode search that tested its curvature and order once but not its ends, and was mostly followed by relaxations across that mode and our own Newton steps along it. HSE06 and PBEsol each moved the atoms again, without strain. Each method has its own lattice and elastic constants, and its cutoff's middle is 570 eV in r²SCAN, 510 eV in HSE06 and 510 eV in PBEsol. Each relaxed cell was searched for lower electronic states. A strained one starts from the unstrained structure and magnetic order, so another form may come lower under strain. Dipoles come from the stress less the perfect supercell's, averaged over the defect's own symmetry. Charged formation energies have Kumagai and Oba's correction, with r²SCAN's static permittivity and its slope in the strain. Their dipoles take the band edge's own slope, in place of the program's estimated offset. A barrier is a plain difference of energies.", "known_error": "This kind missed its check against measurements. The main methods missed five measured migration volumes, all small, by 93% of their mean size on average. Only one was in a host with a gap, germanium, where r²SCAN has the right sign but over twice the size. No saddle's anisotropy was checked. A migration volume can depend on the supercell's size, mostly in oxides and Ge. In r²SCAN a larger supercell changed 13 of 77 migration volumes by over 10% and 0.5 Å³, with a median of 19% among those. Ten of them were among the 32 in oxides, and two among the five in Ge.", "definitions": "Strain and stress are positive in tension. The conventional cell's a lies along x and its b in the plane of x and y, and tensors are listed as xx, yy, zz, yz, xz and xy. The elastic dipole is minus the formation energy's slope in the strain, with the atoms' chemical potentials fixed. The relaxation volume is that energy's slope in the pressure, where 1 Å³ is 6.24 meV/GPa. It's the crystal's change of volume at a fixed number of sites. An atom's listed neighbours are only its nearest, and may leave out bonds that are over about a tenth longer. A charged defect's values depend on where its electrons go, and have the Fermi level tied to the valence band's top unless they name the conduction band. Where a strain splits either edge, dipoles and slopes take its mean. The barrier is the saddle's energy over the lowest form's, which needn't lie beside it, and leaves out the defect's formation. The migration dipole is the saddle's less the mean over the lowest form's orientations, and a positive migration volume means that pressure raises the barrier. Under biaxial strain the crystal is a film on the named plane with a free face, and under uniaxial stress a bar along the named direction with free sides, both by linear elasticity. Slopes are for the printed orientation under each equivalent plane or direction. The series takes at each sign the one that lowers the energy most, as if the defect could turn, and does so for the form and the saddle separately, so it gives the easiest copy of this hop, which needn't be enough for long-range travel. The barrier's slopes hold only while a strain splits the lowest form's orientations by less than kT.", "notes": ["The search for this path had a higher r²SCAN barrier in a larger supercell, so the barrier here, and any rate from it, probably depends on the cell's size.", "Another form lay within 0.15 eV of the lowest, and could fall below it under strain.", "This charge needn't be the stable one at a given Fermi level.", "The series changes the barrier by more than the margin at which the search met another saddle on this path. No such rival was strained, so at the larger strains this needn't be the barrier to travel.", "Without strain, one such path runs only along one line, or any equivalent one, and the search found none as low that spreads further.", "In r²SCAN the correction for the charge's images gives +4 Å³ of the relaxation volume of the lowest form, which is less sure for that.", "In r²SCAN the correction for the charge's images gives +4 Å³ of the relaxation volume of the saddle, which is less sure for that."], "host_crystal": {"space_group": "P4_2/mnm", "a_b_c_Å": {"r²SCAN": [4.76, 4.76, 3.201], "HSE06": [4.755, 4.755, 3.188], "PBEsol": [4.769, 4.769, 3.212]}, "volume_per_atom_Å3": {"r²SCAN": 12.08, "HSE06": 12.01, "PBEsol": 12.18}, "bulk_modulus_GPa": {"r²SCAN": 203, "HSE06": 206, "PBEsol": 187}, "elastic_constants_in_r²SCAN_GPa": {"C11": 255, "C12": 174, "C13": 152, "C33": 437, "C44": 100, "C66": 205}, "band_gap_eV": {"r²SCAN": 1.78, "HSE06": 2.94, "PBEsol": 0.92}, "gap_under_pressure_meV_per_GPa": {"r²SCAN": 53.5, "HSE06": 55.0, "PBEsol": 53.6}}, "lowest_form": {"charge": 4, "net_spin_μB": 0, "structure_in_r²SCAN": {"point_group_within_0.1_Å": "m", "in_words": "One C lies between the sites, with 3 O at 1.29 to 1.30 Å. One Sn lies between the sites, with 4 O at 1.92 to 2.02 Å. A site of Sn, which in the perfect crystal has 6 neighbours at a mean 2.06 Å, is empty, with 2 O at 1.71 Å, 1 O at 1.89 Å and 3 O at 2.15 to 2.21 Å from its middle. The host's other largest moves are O by 0.56 Å, O by 0.56 Å, O by 0.32 Å and O by 0.31 Å.", "nearest_atoms_Å": ["C 0.07 1.46 0.00", "Sn -0.08 -1.69 0.00", "O 0.68 1.33 1.13", "O 0.68 1.33 -1.13", "O -1.22 1.67 0.00", "O 1.76 -1.11 0.00", "O -0.97 -0.85 1.58", "O -0.97 -0.85 -1.58", "O -1.52 -3.10 0.00", "O 0.79 -3.38 1.43"]}, "Bader_charges_and_volumes_in_r²SCAN": "C +2.34 e and 2.8 Å³; Sn +2.51 e and 10.2 Å³; the perfect host's O -1.31 e and 13.2 Å³; the perfect host's Sn +2.63 e and 9.9 Å³", "elastic_dipole_eV": {"r²SCAN": [17.6, 7.3, 3.2, 0.0, 0.0, 8.8], "HSE06": [18.1, 8.5, 3.5, 0.0, 0.0, 9.3], "PBEsol": [15.9, 6.1, 3.2, 0.0, 0.0, 7.8]}, "relaxation_volume_Å3": {"r²SCAN": 8.5, "HSE06": 9.1, "PBEsol": 8.4}, "relaxation_volume_with_the_Fermi_level_at_the_conduction_band_Å3": {"r²SCAN": 42.8, "HSE06": 44.3, "PBEsol": 42.7}}, "saddle": {"charge": 4, "net_spin_μB": 0, "structure_in_r²SCAN": {"point_group_within_0.1_Å": "1", "in_words": "One C lies between the sites, with 3 O at 1.32 to 1.36 Å. The host's other largest moves are Sn by 0.85 Å, O by 0.58 Å, O by 0.50 Å and O by 0.49 Å.", "nearest_atoms_Å": ["C 0.00 0.00 0.00", "O 0.13 1.31 -0.16", "O 0.75 -0.52 0.96", "O -1.15 -0.71 -0.16", "Sn 2.62 0.47 -0.21"]}, "Bader_charges_and_volumes_in_r²SCAN": "C +2.15 e and 2.6 Å³", "elastic_dipole_eV": {"r²SCAN": [7.4, 5.9, 13.8, 0.9, 1.4, -8.2], "HSE06": [10.8, 7.3, 15.1, 0.6, 1.3, -7.7], "PBEsol": [6.4, 5.3, 13.0, 1.1, 1.4, -8.1]}, "relaxation_volume_Å3": {"r²SCAN": 6.3, "HSE06": 7.8, "PBEsol": 6.0}, "relaxation_volume_with_the_Fermi_level_at_the_conduction_band_Å3": {"r²SCAN": 40.6, "HSE06": 43.1, "PBEsol": 40.4}}, "hop": {"largest_moves_between_its_ends": "C by (0.3, -0.1, -0.6) Å", "barrier_eV": {"r²SCAN": 0.85, "HSE06": 0.86, "PBEsol": 0.75}, "migration_dipole_eV": {"r²SCAN": [-5.2, -6.6, 10.5, 0.9, 1.4, -8.2], "HSE06": [-2.7, -6.2, 11.5, 0.6, 1.3, -7.7], "PBEsol": [-4.7, -5.8, 9.6, 1.1, 1.4, -8.1]}, "migration_volume_Å3": {"r²SCAN": -2.3, "HSE06": -1.4, "PBEsol": -2.4}, "slopes_of_the_barrier": {"meV_per_%_of_biaxial_strain": {"(0 0 1)": {"r²SCAN": 191, "HSE06": 168, "PBEsol": 173}}, "meV_per_%_of_strain_under_uniaxial_stress": {"[1 0 0]": {"r²SCAN": 26, "HSE06": 7, "PBEsol": 25}, "[0 1 0]": {"r²SCAN": 50, "HSE06": 63, "PBEsol": 43}}}, "classical_rates_with_an_assumed_prefactor_of_1e13_per_s": {"at_400_°C": {"log10_of_hops_per_s": {"r²SCAN": 6.6, "HSE06": 6.5, "PBEsol": 7.4}, "factor_at_1_GPa_of_pressure": {"r²SCAN": 1.3, "HSE06": 1.2, "PBEsol": 1.3}, "range_of_the_methods_in_decades": 0.9}}}, "agreement_of_the_methods": "Each of the defect's volumes and slopes has 3 methods. Of the 8 that aren't close to zero, they agree on every sign, and their range is a median 17% of the largest size.", "series_in_r²SCAN": {"hydrostatic_pressure": {"volume_change_%": [-1.5, 0.0, 1.5], "pressure_GPa": [3.18, 0.0, -2.92], "lowest_form": {"mean_distance_from_C_to_its_3_nearest_O_Å": [1.295, 1.296, 1.297]}, "saddle": {"mean_distance_from_C_to_its_3_nearest_O_Å": [1.333, 1.337, 1.341]}, "barrier_eV": [0.808, 0.852, 0.888]}, "biaxial_strain_on_(0 0 1)": {"strain_%": [-2.0, -1.0, 0.0, 1.0, 2.0], "stress_GPa": [-6.9, -3.34, 0.0, 3.11, 6.0], "volume_change_per_unit_strain": 1.31, "lowest_form": {"mean_distance_from_C_to_its_3_nearest_O_Å": [1.293, 1.295, 1.296, 1.297, 1.298]}, "saddle": {"mean_distance_from_C_to_its_3_nearest_O_Å": [1.332, 1.335, 1.337, 1.341, 1.345]}, "barrier_eV": [0.487, 0.665, 0.852, 1.034, 1.215]}, "uniaxial_stress_along_[1 0 0]_unless_another_is_named": {"strain_%": [-1.0, 0.0, 1.0], "stress_GPa": [-1.27, 0.0, 1.29], "volume_change_per_unit_strain": 0.26, "lowest_form": {"direction": ["[0 1 0]", null, "[1 0 0]"], "mean_distance_from_C_to_its_3_nearest_O_Å": [1.296, 1.296, 1.297]}, "saddle": {"direction": ["[0 1 0]", null, "[1 0 0]"], "mean_distance_from_C_to_its_3_nearest_O_Å": [1.337, 1.337, 1.338]}, "barrier_eV": [0.88, 0.852, 0.947]}}, "run_times": ["r²SCAN relaxation and search for lower states of the perfect supercell, in the DFT code (120 atoms): 69 s on 8 vCPUs (AMD EPYC).", "r²SCAN relaxation and search for lower states, in the DFT code (121 atoms): 114 s on 8 vCPUs (AMD EPYC).", "r²SCAN relaxations and searches for lower states under strain of the perfect supercell, in the DFT code, 4 runs (120 atoms): 148 to 257 s each on 8 vCPUs (AMD EPYC, Intel Xeon).", "r²SCAN relaxations and searches for lower states under strain, in the DFT code (121 atoms): 720 s on 8 vCPUs (AMD EPYC).", "r²SCAN saddle search and search for lower states, in the DFT code (121 atoms): 707 s on 8 vCPUs (AMD EPYC).", "r²SCAN saddle searches and searches for lower states under strain, in the DFT code (121 atoms): 2,395 s on 8 vCPUs (Intel Xeon).", "HSE06 relaxation and search for lower states of the perfect supercell, in the DFT code (120 atoms): 27 s on one H200.", "HSE06 relaxation and search for lower states, in the DFT code (121 atoms): 26 s on one H200.", "HSE06 saddle search and search for lower states, in the DFT code (121 atoms): 25 s on one H200.", "PBEsol relaxation and search for lower states of the perfect supercell, in the DFT code (120 atoms): 44 s on 8 vCPUs (AMD EPYC).", "PBEsol relaxation and search for lower states, in the DFT code (121 atoms): 108 s on 8 vCPUs (Intel Xeon).", "PBEsol saddle search and search for lower states, in the DFT code (121 atoms): 116 s on 8 vCPUs (Intel Xeon)."]}